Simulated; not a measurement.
{"formula": "Sr3Pd4As4", "space_group": "Pmmm", "property": "relaxed structure and formation energy", "method": {"name": "r²SCAN", "program": "dft", "known_error": "On compounds other than oxides and halides in our tests, it missed measured formation enthalpies by 0.06 eV per atom and volumes by 1.6% on average. Its competing phases and elements may have used any of our builds. Put on one zero, their energies agreed within 0.13 meV per atom in nine of ten, but about one magnetic run in fifty ended in another state."}, "notes": ["A learned potential took the relaxation's first steps, and DFT finished it. No distortion of lower symmetry was looked for, except any that an order of spins or orbitals brings, so the crystal may be unstable against one.", "The hull is built from a list of measured and predicted phases of these elements, in the same method. Most of those were relaxed by a learned potential and then loosely by DFT, which in a few left the potential's cell as it was.", "In our tests the cohesive energies of 22 transition metals missed by 0.4 eV per atom on average, and a compound carries its elements' errors in proportion.", "The states at the Fermi level are averaged over about 0.1 eV.", "A label such as Sr1 counts that element's sites, in the structure's order.", "The formation energy is relative to fcc Sr (ferromagnetic in r²SCAN, unlike the real metal; the moments lower that metal by about 8 meV per Sr atom), fcc Pd (ferromagnetic in r²SCAN, unlike the real metal; the moments lower that metal by about 10 meV per Pd atom) and black As (not its usual form).", "Our list of phases has no other structure of this formula, so none was compared."], "structure": {"cell": {"a": 4.318, "b": 4.348, "c": 12.697}, "sites": [["Sr", "1a", 0, 0, 0], ["Sr", "2r", 0, 0.5, 0.2988], ["Pd", "1c", 0, 0, 0.5], ["Pd", "1h", 0.5, 0.5, 0.5], ["Pd", "2s", 0.5, 0, 0.1903], ["As", "2s", 0.5, 0, 0.3859], ["As", "2t", 0.5, 0.5, 0.1008]], "relaxed_in": "r²SCAN", "before_relaxation": {"source": "a calculated one from the Open Quantum Materials Database", "space_group": "Pmmm", "cell": {"a": 4.285, "b": 4.365, "c": 12.764}, "sites": [["Sr", "1a", 0, 0, 0], ["Sr", "2r", 0, 0.5, 0.299], ["Pd", "1c", 0, 0, 0.5], ["Pd", "1h", 0.5, 0.5, 0.5], ["Pd", "2s", 0.5, 0, 0.1895], ["As", "2s", 0.5, 0, 0.385], ["As", "2t", 0.5, 0.5, 0.0999]]}}, "values": {"formation_energy_eV_per_atom": -0.991, "energy_above_hull_meV_per_atom": 0, "cohesive_energy_eV_per_atom": 4.01, "band_gap_eV": 0.0, "states_at_fermi_level_per_eV_per_atom": 0.31, "unenhanced_sommerfeld_coefficient_mJ_per_K2_per_mol_of_atoms": 0.72, "density_g_per_cm3": 6.88, "volume_Å3_per_atom": 21.67, "magnetic_order": "none", "dimensions_of_bonding": 3, "is_polar": false, "nearest_neighbours_Å": {"Pd–As": 2.45, "Sr–Pd": 3.24, "Sr–As": 3.26}, "neighbours": {"Sr1": "4 Pd at 3.24 Å and 8 As at 3.32 Å", "Sr2": "6 As (4 at 3.26 and 2 at 3.31 Å) and 8 Pd (4 at 3.35 and 4 at 3.36 Å) [SrAs₆ trigonal prism]", "Pd1 and Pd2": "4 As at 2.60 to 2.61 Å, 4 Pd at 3.06 Å and 4 Sr at 3.35 Å", "Pd3": "3 As (2 at 2.45 and 1 at 2.48 Å) and 2 Sr at 3.24 Å [PdAs₃ trigonal plane]", "As1": "5 Pd (1 at 2.48, 2 at 2.60 and 2 at 2.61 Å) and 4 Sr at 3.26 Å", "As2": "2 Pd at 2.45 Å, 1 As at 2.56 Å and 6 Sr (2 at 3.31 and 4 at 3.32 Å)"}, "lowest_mixture_of_other_formulas": [{"formula": "Sr4Pd5As5", "space_group": "Cmcm", "share_of_atoms": 0.636, "formation_energy_eV_per_atom": -1.011, "structure_is_by_analogy": true}, {"formula": "Sr2Pd3As3", "space_group": "Immm", "share_of_atoms": 0.364, "formation_energy_eV_per_atom": -0.951, "structure_is_by_analogy": true}], "energy_above_that_mixture_meV_per_atom": -2}, "notes_on_the_results": {"notes": ["Through its 8 As, Sr1 shares faces with 4 Sr, edges with 8 Sr and 4 Pd, and corners with 8 Sr and 8 Pd. Through its 6 As, Sr2 shares faces with 2 Sr, edges with 4 Sr and 8 Pd, and corners with 8 Sr (Sr–As–Sr 136 to 140°) and 8 Pd. Through their 4 As, Pd1 and Pd2 each share edges with 4 Sr and 6 Pd, and corners with 8 Sr and 4 Pd (Pd–As–Pd 124°). Through its 3 As, Pd3 shares edges with 6 Sr, and corners with 4 Sr and 6 Pd (Pd–As–Pd 124 to 125°).", "The relaxed crystal is itself among the listed phases, one from OQMD.", "No lower state came from starting with parallel spins."]}, "run_times": {"relaxation_and_ground_state": ["The learned potential PET-MAD, first guess at the structure, which DFT may not use (11 atoms): 25 s on 4 vCPUs (AMD EPYC).", "r²SCAN single point, 5 runs (11 atoms): from 15 s (128 k-points, light settings) to 34 s (378 k-points) on 4 vCPUs (AMD EPYC), summing to 1.9 min.", "r²SCAN relaxation (11 atoms, 144 k-points, 5 steps): 15 s on 16 vCPUs (AMD EPYC).", "r²SCAN single point with band energies (11 atoms, 196 k-points, bands at 183 k-points): 12 s on 16 vCPUs (Intel Xeon).", "Together these used 17 vCPU-minutes."]}}